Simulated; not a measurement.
{"formula": "Ba4GaSbO8", "space_group": "Cmmm", "property": "effective masses", "method": {"name": "r²SCAN without spin–orbit coupling or phonons, as the bare bands' conductivity masses, averaged over each edge's carriers at 300 K", "program": "The DFT code and BoltzTraP2 26.3.1", "known_error": "In our tests against HSE06 with spin–orbit coupling, r²SCAN's mean masses were 8% off for the electrons of 12 semiconductors and 13% off for the holes of nine, which were mostly too light."}, "notes": ["A carrier's mass is the harmonic mean over directions.", "The distance to the next band is the least at one k-point, among the states within 0.1 eV of the edge.", "The remaining notes are on the crystal's structure and ground state.", "The gap in r²SCAN is typically 20 to 30% too narrow, by our tests."], "structure": {"cell": {"a": 5.8, "b": 13.136, "c": 5.794}, "sites": [["Ba", "4i", 0, 0.3535, 0], ["Ba", "4j", 0, 0.1435, 0.5], ["Ga", "2a", 0, 0, 0], ["Sb", "2c", 0.5, 0, 0.5], ["O", "4i", 0, 0.1468, 0], ["O", "4j", 0, 0.347, 0.5], ["O", "8o", 0.2566, 0, 0.2563]], "relaxed_in": "r²SCAN", "starting_structure": "a calculated one, made by putting other elements into a structure from the Materials Project or the Crystallography Open Database and relaxing it with the learned potential PET-OMat"}, "values": {"electron_mass_mₑ": 0.45, "electron_masses_by_direction_mₑ": {"along a": 0.44, "along b": 0.45, "along c": 0.45}, "electron_density_of_states_mass_mₑ": 0.44, "effective_density_of_conduction_states_at_300_K_per_cm3": 7.3e+18, "conduction_bottom_at": "Γ", "distance_to_the_next_conduction_band_eV": 0.9, "hole_mass_mₑ": 2.8, "hole_masses_by_direction_mₑ": {"along a": 2.4, "along c": 2.6, "along b": 3.5}, "hole_density_of_states_mass_mₑ": 5.8, "effective_density_of_valence_states_at_300_K_per_cm3": 3.5e+20, "valence_top_at": "Γ", "distance_to_the_next_valence_band_eV": 0.0}, "ground_state": {"method": "r²SCAN", "program": "dft", "energy_above_hull_meV_per_atom": 0, "magnetic_order": "none"}, "run_times": {"this_property": ["r²SCAN single point with band energies, 2 runs (14 atoms, 48 k-points): 11 s (bands at 58 k-points) and 21 s (bands at 41 k-points) on 4 vCPUs (AMD EPYC).", "r²SCAN single point with band energies, 4 runs (14 atoms, 48 k-points): from 14 s (bands at 261 k-points) to 19 s (bands at 320 k-points) on 16 vCPUs (AMD EPYC), summing to 66 s.", "BoltzTraP2, band interpolation and Boltzmann transport (14 atoms, 6 bands, 610 irreducible k-points): 26 s on 4 vCPUs (AMD EPYC).", "Together these used 21 vCPU-minutes."]}}